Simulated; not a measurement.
{"formula": "Ca3SiO5", "space_group": "R3m", "property": "thermal expansion", "method": {"name": "the quasi-harmonic approximation to first order (Grüneisen's relation), by finite displacements in r²SCAN", "program": "The DFT code for the forces and stresses, with our own scripts for the phonons and their sums", "known_error": "In our test of r²SCAN on 31 insulators without moments, mostly simple and all bonded in three dimensions, the mean coefficient near 300 K was typically 9% from the measured one, and nine in ten were within 20%, while the seven whose axes were compared, all uniaxial, were typically 1 × 10⁻⁶/K off along an axis and 4 at worst, which a crystal that expands more may exceed."}, "notes": ["The phonons are frozen waves at 2 special wavevectors, in supercells of up to 108 atoms, with the crystal pulled and pushed by up to 0.8%.", "The modes and the stiffness are kept as at 0 K, so above 300 K a real crystal's coefficient usually rises further than these do.", "The full quasi-harmonic approximation, which lets the crystal soften as it swells and here, as a simplification, takes each frequency as a straight line in the strain, tends to overshoot in insulators.", "The listed modes are at the volume of 0 K, and their Grüneisen parameters are for pressure from all sides. A single mode's is less sure than a group's, above all at a low frequency.", "Left out are defects, melting and other changes of phase, and any anharmonicity beyond the modes' shift with strain.", "A mean coefficient is over the directions, and at one temperature unless a range is named. The bulk moduli are Reuss's bound. Those at 0 and 300 K are the static lattice's at those temperatures' volumes, so they have only the softening that comes from swelling. The modes are grouped by frequency, and their Grüneisen parameters are weighted by heat capacity. Those, the thermal pressures and any compliances are at the volume of 0 K with zero-point motion, and the mean coefficient is the thermal pressure over three times the modulus there.", "Wavevectors q are in the reciprocal axes of the conventional cell.", "The remaining notes are on the crystal's structure and ground state.", "The gap in r²SCAN is typically 20 to 30% too narrow, by our tests."], "values": {"mean_linear_expansion_at_300_K_1e-6_per_K": 8.9, "expansion_by_axis_at_300_K_1e-6_per_K": {"a": 8.0, "b": 8.0, "c": 10.6}, "thermal_pressure_by_axis_at_300_K_MPa_per_K": {"a": 2.9, "b": 2.9, "c": 2.7}, "compliances_at_0_K_per_TPa": {"S11 + S12": 4.2, "S13": -1.45, "S33": 6.97}, "mean_linear_expansion_by_temperature_1e-6_per_K": {"100 K": 3.5, "200 K": 7.3, "300 K": 8.9, "400 K": 9.7, "500 K": 10.1, "700 K": 10.6, "1000 K": 10.8, "1300 K": 10.9}, "mean_linear_expansion_from_300_to_1000_K_1e-6_per_K": 10.3, "fully_quasi_harmonic_expansion_at_300_K_1e-6_per_K": 9.3, "mean_gruneisen_parameter_at_300_K": 1.23, "mean_frequency_by_third_of_the_modes_cm-1": {"lowest": 163, "middle": 301, "highest": 674}, "gruneisen_parameter_by_third_of_the_modes": {"lowest": 1.1, "middle": 1.6, "highest": 0.7}, "part_of_mean_expansion_by_third_of_the_modes_1e-6_per_K": {"lowest": 3.5, "middle": 4.3, "highest": 1.1}, "thermal_pressure_at_300_K_MPa_per_K": 2.8, "zero_point_swelling_percent_of_volume": 0.8, "volume_at_300_K_Å3_per_atom": 13.79, "density_at_300_K_g_per_cm3": 3.05, "static_bulk_modulus_GPa": 108, "bulk_modulus_at_0_K_GPa": 104, "bulk_modulus_at_300_K_GPa": 103, "heat_capacity_at_constant_pressure_at_300_K_J_per_K_mol_atoms": 19.0, "specific_heat_at_300_K_J_per_g_K": 0.747, "calculated_wavevectors": [{"at": "q = (0, 0, 3/4)", "percent_of_zone": 25.0, "modes_as_cm-1_and_gruneisen_parameter": [[39, 1.2], [39, 1.2], [65, -8.8], [72, 2.0], [81, -2.2], [81, -2.2], [106, -0.4], [106, -0.4], [120, -2.5], [144, 1.2], [144, 1.2], [157, -1.5], [166, 2.5], [168, 1.1], [168, 1.1], [177, 1.79], [191, 1.5], [191, 1.5], [194, 2.29], [194, 2.29], [198, 2.3], [198, 2.3], [208, 2.02], [208, 2.02], [221, 2.42], [221, 2.42], [232, 2.19], [232, 2.19], [233, 3.02], [236, 1.13], [243, 2.16], [243, 2.16], [245, 2.37], [251, 1.11], [271, 1.84], [271, 2.28], [271, 2.28], [278, 2.35], [286, 1.88], [286, 1.88], [292, 1.34], [303, 2.06], [303, 2.06], [325, 1.3], [335, 1.3], [335, 1.3], [339, 1.25], [355, 1.37], [355, 1.37], [371, 0.95], [371, 0.95], [387, 0.9], [387, 0.9], [406, 0.87], [406, 0.87], [409, 1.01], [439, 0.97], [439, 0.97], [448, 0.99], [483, 0.94], [509, 0.42], [509, 0.42], [522, 0.48], [528, 0.46], [528, 0.46], [531, 0.57], [541, 0.44], [541, 0.44], [556, 0.65], [817, 0.57], [824, 0.58], [874, 0.76], [895, 0.67], [901, 0.8], [901, 0.8], [914, 0.8], [914, 0.8], [920, 0.66], [933, 0.83], [933, 0.83], [985, 0.77]]}, {"at": "q = (0, 1/2, 1/4)", "percent_of_zone": 75.0, "modes_as_cm-1_and_gruneisen_parameter": [[87, -1.9], [97, 0.9], [99, -0.3], [109, 0.4], [116, 0.2], [124, 0.6], [131, 0.6], [142, 0.7], [148, 1.9], [152, 0.5], [160, 1.3], [169, 2.0], [172, 1.24], [176, 1.44], [183, 1.74], [188, 1.89], [191, 2.18], [192, 2.24], [198, 2.06], [199, 2.38], [204, 1.84], [206, 2.07], [207, 1.98], [211, 2.03], [215, 1.97], [216, 2.17], [224, 2.05], [226, 2.14], [232, 2.19], [235, 1.9], [239, 1.91], [240, 2.02], [245, 1.79], [248, 1.62], [253, 1.94], [260, 1.92], [261, 1.95], [264, 2.16], [281, 1.6], [284, 1.45], [294, 1.56], [295, 2.08], [300, 1.24], [309, 1.31], [321, 1.13], [334, 1.43], [339, 1.28], [358, 1.31], [358, 1.19], [367, 1.04], [375, 1.1], [386, 0.93], [392, 0.84], [394, 0.92], [408, 0.95], [413, 1.01], [435, 1.06], [442, 1.07], [465, 0.84], [494, 0.93], [499, 0.48], [509, 0.44], [513, 0.42], [520, 0.46], [525, 0.48], [532, 0.56], [537, 0.48], [539, 0.52], [551, 0.61], [813, 0.53], [822, 0.57], [874, 0.76], [879, 0.72], [892, 0.75], [900, 0.8], [915, 0.8], [919, 0.78], [932, 0.78], [935, 0.82], [962, 0.8], [983, 0.75]]}]}, "measured": ["Measured: density 3.224 g/cm³ (hexagonal).", "Measured: density 3.139 g/cm³ (hatrurite, 298 K).", "Measured: heat capacity 41.01 cal/(mol K) (hatrurite, 298 K).", "Measured: volume 13.10 Å³/atom (diffraction)."], "structure": {"cell": {"a": 7.118, "c": 25.142}, "sites": [["Ca", "9b", 0.1505, 0.8495, 0], ["Ca", "9b", 0.1663, 0.8337, 0.7769], ["Ca", "9b", 0.1828, 0.8172, 0.5547], ["Si", "3a", 0, 0, 0.2239], ["Si", "3a", 0, 0, 0.4379], ["Si", "3a", 0, 0, 0.6587], ["O", "3a", 0, 0, 0.059], ["O", "3a", 0, 0, 0.1595], ["O", "3a", 0, 0, 0.3721], ["O", "3a", 0, 0, 0.5928], ["O", "3a", 0, 0, 0.8294], ["O", "3a", 0, 0, 0.945], ["O", "9b", 0.1239, 0.8761, 0.6815], ["O", "9b", 0.125, 0.875, 0.4599], ["O", "9b", 0.208, 0.792, 0.9109]], "relaxed_in": "r²SCAN", "starting_structure": "a calculated one from the Materials Project"}, "ground_state": {"method": "r²SCAN", "program": "dft", "energy_above_hull_meV_per_atom": 52, "magnetic_order": "none"}, "notes_on_the_results": {"notes": ["As a check, a set that samples the zone more coarsely (one special wavevector, in a supercell of 54 atoms) gives a mean coefficient of 9.3 × 10⁻⁶/K and a mean Grüneisen parameter of 1.29, both at 300 K. Along an axis the two sets' coefficients differ by up to 0.7 × 10⁻⁶/K. Both sets were chosen by the learned potentials PET-OMAD and PET-MAD, which give 10.1 and 8.7 × 10⁻⁶/K for the mean coefficient at 300 K, on structures that the potentials relaxed and DFT didn't.", "In the coarser set of wavevectors, the Grüneisen parameters of the groups of modes differ by up to 0.18, and their mean frequencies by up to 2%.", "Modes with a negative Grüneisen parameter cancel 8% of what the rest adds to the mean coefficient. In the coarser set that share is 4%.", "In DFT the crystal has no imaginary mode at the wavevectors that were calculated for these numbers, near the volume that zero-point motion gives it. It is stable throughout the zone in the learned potentials PET-OMAD, PET-MAD and PET-OMat, on structures that the potentials relaxed and DFT didn't.", "A separate calculation of its harmonic spectrum, by frozen waves, found no imaginary mode at its own wavevectors.", "The remaining notes are on the crystal's structure and ground state.", "Another structure of this formula, one from the Materials Project in space group P-1, lies 36 meV per atom below the crystal."]}, "run_times": {"this_property": ["The learned potential PET-OMAD, relaxation, and quasi-harmonic phonons in supercells (27-atom unit cell): 6.8 min on 4 vCPUs (AMD EPYC).", "The learned potential PET-MAD, relaxation, and quasi-harmonic phonons in supercells (27-atom unit cell): 9.5 min on 4 vCPUs (AMD EPYC).", "The learned potential PET-OMat, relaxation, and quasi-harmonic phonons in supercells (27-atom unit cell): 6.8 min on 4 vCPUs (AMD EPYC).", "r²SCAN single point, 50 runs (27 atoms, 108 k-points): 19 to 36 s each on 4 vCPUs (AMD EPYC), summing to 23 min.", "r²SCAN single point, 468 runs: from 12 s (54 atoms, 18 k-points) to 74 s (108 atoms, 16 k-points) on 16 vCPUs, summing to 4.4 h.", "Together these used 73 vCPU-hours."]}}